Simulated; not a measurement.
{"formula": "KYTe2", "space_group": "R-3m", "property": "Seebeck coefficient against doping and temperature", "of": {"carriers": "holes"}, "method": {"name": "Boltzmann equation at a constant relaxation time, on HSE06's bands with spin–orbit coupling, as our own script fitted them to its levels and r²SCAN's", "program": "The DFT code and BoltzTraP2 26.3.1", "known_error": "In our only tests with gaps over 1 eV in r²SCAN, on three oxides and TiCoSb, whose gaps reach 2.2 eV, it fell short of all 14 measured coefficients, typically by a third. Our checks add no k-points between the lines that a note describes, so a value can occasionally be off by several times what they show, above all where many bands cross near an edge, as in a supercell."}, "notes": ["Each mass is that of one parabolic band with as many holes and the same conductivity or Seebeck coefficient.", "The values without an axis are for grains of all orientations side by side.", "While one sign of carrier conducts, the coefficient depends on how the relaxation time changes with energy, and not on its length. The second set of values has scattering in proportion to the density of states, which in doped crystals missed measurements by more, nearly always falling short, and sometimes had the wrong sign.", "The highest power factor is sought among the dopings of 10¹⁷ to 10²¹ per cm³ that give the coefficient the carriers' own sign, and leave the Fermi level within 0.5 eV of the gap.", "Doping only moves the Fermi level in the static crystal's bands, which is crude at 10²¹ per cm³. Phonon drag and polarons are left out, and whether the crystal can be so doped or so heated isn't calculated.", "The remaining notes are on the crystal's structure and ground state.", "The gap in r²SCAN+rVV10 is typically 20 to 30% too narrow, by our tests.", "With spin–orbit coupling a gap in r²SCAN+rVV10 is usually too narrow, so it needn't be nearer the real one than the gap without."], "values": {"net_doping_per_cm3": [1e+18, 1e+19, 1e+20, 1e+21], "seebeck_coefficient_microvolt_per_K": {"300 K": [392, 205, 73, 23], "600 K": [496, 301, 133, 46], "900 K": [560, 363, 183, 68]}, "seebeck_coefficient_with_scattering_by_density_of_states_microvolt_per_K": {"300 K": [332, 147, 28, 3], "600 K": [425, 231, 70, 5], "900 K": [483, 287, 110, 10]}, "seebeck_coefficient_by_axis_microvolt_per_K": {"a": {"300 K": [393, 206, 74, 21], "600 K": [496, 302, 133, 43], "900 K": [559, 362, 181, 65]}, "c": {"300 K": [380, 190, 47, 39], "600 K": [482, 288, 140, 71], "900 K": [578, 384, 223, 94]}}, "conductivity_over_relaxation_time_1e18_per_ohm_m_s": {"300 K": [0.078, 0.76, 6.0, 31], "600 K": [0.064, 0.63, 5.4, 30], "900 K": [0.054, 0.53, 4.7, 29]}, "conductivity_over_relaxation_time_by_axis_1e18_per_ohm_m_s": {"a": {"300 K": [0.11, 1.1, 8.6, 41], "600 K": [0.092, 0.9, 7.7, 40], "900 K": [0.077, 0.76, 6.7, 39]}, "c": {"300 K": [0.014, 0.13, 0.78, 9.8], "600 K": [0.01, 0.097, 0.73, 9.3], "900 K": [0.0084, 0.083, 0.74, 8.7]}}, "undoped_seebeck_coefficient_microvolt_per_K": {"900 K": -41}, "undoped_seebeck_coefficient_with_scattering_by_density_of_states_microvolt_per_K": {"900 K": 572}, "undoped_seebeck_coefficient_by_axis_microvolt_per_K": {"a": {"900 K": 47}, "c": {"900 K": -678}}, "undoped_conductivity_over_relaxation_time_1e18_per_ohm_m_s": {"900 K": 0.00027}, "undoped_conductivity_over_relaxation_time_by_axis_1e18_per_ohm_m_s": {"a": {"900 K": 0.00036}, "c": {"900 K": 0.0001}}, "undoped_carriers_of_each_sign_per_cm3": {"900 K": 2600000000000000.0}, "fermi_level_below_the_valence_band_top_eV": {"300 K": [-0.05, 0.02, 0.14, 0.45], "600 K": [-0.17, -0.04, 0.12, 0.45], "900 K": [-0.31, -0.13, 0.08, 0.43]}, "conductivity_mass_in_electron_masses": {"300 K": [0.36, 0.37, 0.47, 0.92], "600 K": [0.44, 0.45, 0.53, 0.94], "900 K": [0.52, 0.53, 0.59, 0.98]}, "seebeck_mass_in_electron_masses": {"300 K": [0.45, 0.47, 0.54, 0.78], "600 K": [0.51, 0.51, 0.56, 0.78], "900 K": [0.56, 0.56, 0.59, 0.78]}, "highest_power_factor_over_relaxation_time_1e10_W_per_m_K2_s": {"300 K": 3.6, "600 K": 9.6, "900 K": 16}, "doping_at_that_power_factor_per_cm3": {"300 K": 3e+19, "600 K": 9e+19, "900 K": 2e+20}, "seebeck_coefficient_at_that_power_factor_microvolt_per_K": {"300 K": 128, "600 K": 143, "900 K": 143}, "gap_of_these_bands_eV": 1.66}, "structure": {"cell": {"a": 4.464, "c": 24.301}, "sites": [["K", "3a", 0, 0, 0], ["Y", "3b", 0, 0, 0.5], ["Te", "6c", 0, 0, 0.2373]], "relaxed_in": "r²SCAN+rVV10", "starting_structure": "a calculated one from the Materials Project"}, "ground_state": {"method": "r²SCAN+rVV10", "program": "dft", "energy_above_hull_meV_per_atom": 0, "magnetic_order": "none"}, "notes_on_the_results": {"notes": ["The bands are r²SCAN's, corrected by a fit to HSE06's own levels at 56 k-points. Near the edges the fit misses a point that is left out of it by about 1 meV, on average.", "The bands have a gap of 1.66 eV, against a gap of 1.34 eV in r²SCAN with spin–orbit coupling.", "Within 0.3 eV of their top, the valence bands have maxima at Γ (one valley) and at Γ (one valley, 0.27 eV lower).", "The sums count the calculated bands' states within 1.2 eV of the band edges, with BoltzTraP2's limit on the Fermi function's argument (fd._FD_XMAX) set to 60. For the second set, our script finds the mean squared velocity at each energy in bins of 0.005 meV, on up to eight randomly shifted k-meshes.", "BoltzTraP2 interpolated the bands from 1,317 k-points that symmetry leaves distinct, and misses further points near the edges by about 1 meV. The crystal's lattice planes lie up to 8.1 Å apart, so each k-point near a band edge was put on a line of 16 across the zone, at right angles to those planes. As a check, the sums were repeated with lines of half as many, and with a Fourier series that is smoother from one line to the next, each time with other random shifts. That changes the given tables of Seebeck coefficients and conductivities by 1% or less, with a coefficient's size taken as at least 86 μV/K and at most 500.", "The undoped values hang on the gap, and the coefficient above all on the assumption that electrons and holes have the same relaxation time. At 900 K the two sets disagree even in its sign, so the bands alone don't settle it. At 900 K they hold only for a perfect crystal, since a real one's defects can outnumber so few carriers. At 300 and 600 K so few carriers cross the gap that they aren't given."]}, "run_times": {"this_property": ["r²SCAN single point, 2 runs (4 atoms): 4 s (64 k-points) and 6 s (338 k-points) on 4 vCPUs (AMD EPYC).", "r²SCAN single point with band energies, 2 runs (4 atoms, 64 k-points): 4 s (bands at 8 k-points) and 5 s (bands at 51 k-points) on 4 vCPUs (AMD EPYC).", "r²SCAN+SOC single point with band energies, 4 runs (4 atoms, 64 k-points): from 5 s (bands at 4 k-points) to 22 s (bands at 42 k-points) on 4 vCPUs (Intel Xeon), summing to 48 s.", "r²SCAN+SOC single point with band energies, 2 runs (4 atoms, 64 k-points): 8 s (bands at 152 k-points) and 9 s (bands at 156 k-points) on 16 vCPUs (AMD EPYC).", "Gaussian-process model of a hybrid's correction to the bands, 3 runs: 2 s each on 4 vCPUs (AMD EPYC), summing to 6 s.", "HSE06+SOC single point with band energies, 2 runs (4 atoms, 49 k-points, light settings): 41 s (bands at 28 k-points) and 58 s (bands at 20 k-points) on 16 vCPUs.", "r²SCAN+SOC single point with band energies, 5 runs (4 atoms, 64 k-points): from 25 s (bands at 201 k-points) to 33 s (bands at 200 k-points) on 16 vCPUs (Intel Xeon), summing to 2.3 min.", "BoltzTraP2, band interpolation and Boltzmann transport, 3 runs (4 atoms, 6 bands): from 12 s (669 irreducible k-points) to 16 s (1,317 irreducible k-points) on 4 vCPUs (AMD EPYC), summing to 40 s.", "BoltzTraP2, band interpolation and search for valleys (4 atoms, 6 bands, 321 irreducible k-points): 4 s on 4 vCPUs (AMD EPYC).", "Together these used 76 vCPU-minutes."]}}